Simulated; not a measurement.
{"material": "amorphous Ti₅₅Hf₂₇Al₁₈ oxide", "nominal_atomic_percent": {"Al": 6.19, "Hf": 9.28, "O": 65.64, "Ti": 18.9}, "how_its_cells_were_made": "The learned potential PET-MAD-S 1.6 cooled 6 melts of about 98 atoms (starting temperature 3700 to 4300 K) at 82 to 95 K/ps, with its pressure corrected to DFT's, to 45% of their starting temperature, and then to 300 K in a few ps. VASP, in r²SCAN+rVV10 without spin, then relaxed each glass's atoms and volume at 0 K. Springs kept the hot anions from pairing. So fast a quench leaves more disorder than a real glass has, and the composition may really crystallise or unmix.", "cell": "Number 3 of 6. One cell's values scatter about the glass's.", "atoms_in_the_cell": {"Al": 6, "Hf": 10, "O": 67, "Ti": 19}, "structure": {"method": "A learned potential's quench, last relaxed in r²SCAN+rVV10 by our DFT code.", "cubic_cell_side_angstrom": 10.58, "positions_angstrom": {"Al": [[3.76, 5.87, 6.69], [0.59, 1.42, 3.56], [2.33, 0.79, 0.04], [2.0, 4.21, 4.58], [5.58, 2.3, 3.34], [9.03, 1.03, 6.75]], "Hf": [[4.68, 2.69, 10.53], [7.08, 0.94, 9.17], [2.97, 1.14, 5.54], [9.42, 4.82, 6.62], [4.21, 8.44, 5.24], [6.62, 4.83, 8.81], [9.71, 0.84, 0.84], [9.4, 5.54, 0.86], [1.41, 3.53, 0.9], [10.01, 2.76, 8.82]], "O": [[0.41, 2.03, 1.9], [8.37, 4.62, 4.91], [10.37, 6.56, 6.73], [6.94, 1.75, 4.46], [1.97, 1.96, 7.15], [5.67, 3.06, 1.71], [2.17, 10.11, 9.19], [9.09, 0.02, 5.36], [5.0, 9.28, 1.02], [10.46, 4.23, 10.33], [3.41, 9.81, 6.64], [4.82, 5.55, 8.09], [3.9, 8.07, 3.16], [2.95, 3.66, 9.41], [5.24, 0.63, 2.58], [2.73, 5.13, 0.85], [5.22, 6.22, 1.87], [6.12, 8.7, 5.89], [10.57, 9.69, 0.22], [8.95, 8.19, 4.9], [4.54, 1.45, 7.09], [6.48, 7.17, 9.56], [5.16, 4.72, 10.4], [9.53, 2.67, 6.8], [1.97, 2.5, 4.13], [8.29, 8.73, 7.99], [2.96, 4.37, 6.09], [1.09, 0.36, 4.91], [5.98, 4.21, 3.7], [6.15, 2.83, 8.99], [7.29, 1.18, 7.11], [7.52, 5.03, 0.19], [7.34, 9.72, 3.27], [5.67, 10.02, 8.66], [8.28, 4.68, 2.38], [7.04, 6.73, 3.81], [3.76, 1.16, 9.59], [0.23, 4.67, 2.25], [4.96, 6.33, 5.45], [10.09, 10.46, 2.81], [7.22, 8.2, 1.26], [8.63, 2.02, 10.09], [0.3, 4.54, 4.96], [9.59, 2.24, 3.97], [2.45, 5.9, 8.15], [4.54, 2.23, 4.77], [7.54, 6.23, 6.73], [0.81, 7.87, 9.02], [0.65, 9.09, 6.84], [5.97, 1.05, 0.23], [7.96, 10.11, 10.47], [1.7, 7.45, 1.57], [2.98, 2.24, 1.08], [0.95, 8.5, 3.83], [2.79, 7.32, 6.16], [6.24, 3.94, 6.47], [0.83, 1.77, 10.12], [2.31, 10.27, 1.54], [3.83, 7.23, 10.42], [7.98, 1.17, 1.96], [8.55, 4.34, 8.4], [9.83, 0.54, 8.25], [9.61, 7.42, 2.18], [9.22, 7.06, 10.14], [3.65, 10.23, 4.27], [0.57, 4.2, 7.83], [2.74, 5.39, 3.52]], "Ti": [[5.5, 7.54, 0.54], [7.72, 8.03, 6.39], [5.95, 2.2, 6.17], [3.16, 6.43, 2.2], [6.48, 5.33, 5.04], [7.99, 8.24, 9.79], [3.83, 9.89, 2.47], [0.5, 9.63, 8.87], [8.09, 7.97, 3.17], [3.55, 5.59, 9.65], [8.29, 0.73, 3.74], [2.23, 3.63, 7.69], [0.52, 8.65, 2.03], [0.06, 9.38, 5.13], [4.06, 10.54, 8.22], [1.24, 7.28, 7.37], [6.41, 4.74, 1.77], [9.61, 4.06, 3.65], [6.62, 10.3, 1.44]]}}, "density": {"method": "The volume that VASP's r²SCAN+rVV10 gave after the learned potential's quench.", "known_error": "It was 4% from the measured density (root mean square) in 45 oxide glasses and dense films.", "g_per_cm3": 5.51}, "thermal_conductivity": {"method": "Calculated by the harmonic theory of Allen and Feldman, in r²SCAN+rVV10 without spin, by our plane-wave PAW DFT code. That relaxed the cell's atoms again at its volume, to 0.003 eV/Å, and found its force constants by perturbation theory, at 500 eV and Γ. They were interpolated to 4×4×4 wavevectors, with the long-ranged forces of the Born charges. A mode's diffusivity sums its couplings to the others by the heat flux, and we gave that sum's delta function a Gaussian's standard deviation of 1.2 meV, which is four spacings of the lower half of the modes. The modes have Bose–Einstein statistics, and the structure is frozen at every temperature. Anharmonicity, the long free paths of sound waves, any electrons' heat and a film's interfaces are left out.", "known_error": "It usually reads low, and it failed its check on films. For about 55 bulk oxide glasses at room temperature, it gave a median 0.8 of the measured value, and 0.65 to 1.1 for eight in ten. About a quarter of those were measured as diffusivities, which we multiplied by our own heat capacities. For 19 oxide and nitride films the median was 0.8 too, but that range was 0.5 to 1.6, and it predicted the changes between one laboratory's films no better than assuming none. In–Zn and In–Ga–Zn oxides read 0.45 to 0.75, and no oxide of Hf or Zr could be checked. Other temperatures are nearly unchecked, and the cold values can be much lower still, as Si₃N₄'s was at 100 K.", "at_300_k_w_per_m_k": 0.954, "along_x_y_and_z_at_300_k_w_per_m_k": [0.942, 0.926, 0.994], "by_temperature_w_per_m_k": {"100 K": 0.408, "150 K": 0.607, "200 K": 0.76, "250 K": 0.872, "300 K": 0.954, "400 K": 1.06, "500 K": 1.12, "600 K": 1.16}}, "dielectric_response": {"method": "Perturbation theory in r²SCAN+rVV10 by our DFT code, on a shifted 2×2×2 mesh, with the ions' part from the harmonic modes at Γ. One soft mode can dominate that part in a cell.", "known_error": "These weren't themselves checked against measurements. In 356 oxide cells both constants were a median 2% above those of a method in VASP, whose static constant erred by about 25% against measured oxides. That one was 1.6 to 1.8 times too high for five of nine films with much La or Zr, and only 0.4 to 0.6 of the four highest measured constants, those of Nb₂O₅, SrTa₂O₆, LaLuO₃ and a bismuth borate.", "electronic_dielectric_constant": 4.66, "static_dielectric_constant": 19.9, "mean_born_charges_e": {"Al": 3.16, "Hf": 5.18, "O": -2.43, "Ti": 4.86}}, "run_times": ["r²SCAN+rVV10 relaxation, perturbation theory with a field and Allen–Feldman sums in our DFT code (102 atoms): 720 s on 16 vCPUs (AMD EPYC)."]}